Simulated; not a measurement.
{"material": "amorphous C₇₂Si₂₁H₇ at 1.979 g/cm³", "nominal_atomic_percent": {"C": 72.0, "H": 7.0, "Si": 21.0}, "how_its_cells_were_made": "Learned potentials (NEPs) cooled 6 melts of about 105 atoms (starting temperature 3700 to 4000 K) at 32 to 140 K/ps, at the stated density. Of several coolings of each, the amorphous one of lowest energy was annealed by the learned potential PET-MAD. The amorphous ones were 6 from NEP89. VASP, in r²SCAN+rVV10 without spin, then relaxed each glass's atoms at 0 K. Springs hindered gas molecules from forming while it was hot. The density is an input. So fast a quench leaves far more dangling bonds than a real film has, and the composition may really crystallise or unmix.", "cell": "Number 2 of 6. One cell's values scatter about the glass's.", "atoms_in_the_cell": {"C": 74, "H": 6, "Si": 22}, "structure": {"method": "A learned potential's quench, last relaxed in r²SCAN+rVV10 by our DFT code.", "cubic_cell_side_angstrom": 10.827, "positions_angstrom": {"C": [[1.59, 5.55, 3.51], [5.25, 6.1, 5.51], [7.6, 5.38, 5.71], [6.23, 1.32, 0.56], [3.46, 9.6, 8.46], [7.11, 8.53, 10.43], [1.85, 0.56, 5.07], [5.17, 9.57, 1.62], [4.28, 3.0, 3.4], [0.14, 2.12, 0.04], [9.94, 4.81, 6.07], [0.95, 3.3, 0.54], [9.29, 7.13, 5.84], [3.56, 0.23, 8.08], [4.59, 3.4, 4.73], [6.23, 5.08, 5.52], [6.41, 3.76, 8.98], [0.05, 3.89, 6.63], [8.3, 3.26, 4.84], [0.44, 0.96, 3.1], [2.29, 4.47, 3.35], [5.11, 1.94, 1.22], [10.24, 6.2, 6.18], [7.49, 1.25, 1.14], [4.19, 8.95, 2.31], [9.28, 2.35, 4.35], [2.96, 3.4, 2.89], [2.6, 10.67, 4.15], [5.92, 0.64, 10.09], [5.93, 3.83, 4.93], [9.67, 8.52, 5.51], [10.82, 2.52, 6.42], [6.97, 3.14, 4.3], [0.83, 4.5, 10.27], [0.81, 3.88, 8.88], [0.93, 4.51, 7.67], [0.73, 6.68, 6.61], [10.27, 8.68, 4.12], [10.26, 1.31, 0.86], [8.33, 6.32, 10.64], [9.04, 1.84, 3.03], [1.1, 8.1, 6.6], [7.5, 2.81, 8.79], [0.98, 6.67, 3.67], [8.63, 4.42, 5.6], [9.09, 4.25, 9.91], [2.92, 6.29, 7.67], [5.55, 7.44, 5.76], [6.68, 4.93, 9.7], [0.07, 9.03, 6.34], [7.98, 5.06, 10.14], [0.6, 1.16, 4.5], [0.42, 7.9, 3.48], [10.22, 5.0, 10.39], [9.76, 6.29, 10.82], [3.14, 8.08, 1.66], [3.99, 9.14, 9.66], [4.66, 6.4, 10.21], [7.74, 1.85, 2.42], [5.32, 2.44, 2.57], [7.93, 6.73, 5.83], [3.91, 1.97, 0.47], [10.46, 2.01, 5.1], [6.0, 6.19, 10.15], [7.14, 7.14, 10.53], [6.66, 2.39, 3.12], [10.2, 1.39, 2.35], [0.49, 1.48, 7.41], [1.86, 5.58, 10.25], [4.48, 8.53, 5.8], [1.54, 5.8, 7.3], [1.7, 6.93, 10.33], [8.85, 3.05, 9.17], [6.93, 7.72, 5.91]], "H": [[10.08, 9.65, 3.66], [0.45, 3.68, 1.44], [5.89, 10.13, 2.22], [3.61, 5.86, 6.92], [4.26, 5.83, 5.15], [3.15, 7.08, 2.11]], "Si": [[3.88, 2.86, 6.37], [7.83, 9.33, 5.98], [4.6, 3.45, 8.51], [2.45, 2.45, 1.36], [5.69, 10.2, 5.42], [10.64, 2.32, 9.0], [1.91, 0.15, 2.39], [3.4, 7.71, 10.64], [5.09, 0.91, 6.98], [8.48, 10.27, 8.01], [1.31, 8.71, 1.91], [2.32, 1.16, 6.86], [10.44, 10.72, 6.88], [3.47, 5.34, 9.26], [2.96, 8.21, 7.17], [8.82, 0.45, 0.19], [6.9, 1.08, 8.51], [8.85, 9.18, 10.12], [4.23, 1.37, 9.56], [4.01, 9.45, 4.14], [5.55, 9.66, 10.58], [0.06, 7.74, 0.09]]}}, "density": {"method": "It's an input.", "g_per_cm3": 1.98}, "pressure": {"method": "The static pressure at that density, in r²SCAN+rVV10 by our DFT code.", "known_error": "It was within 1.5 GPa of VASP's in 19 films. It depends on the quench, and isn't a prediction of a deposited film's stress.", "gpa": -2.8}, "thermal_conductivity": {"method": "Calculated by the harmonic theory of Allen and Feldman, in r²SCAN+rVV10 without spin, by our plane-wave PAW DFT code. That relaxed the cell's atoms again at its volume, to 0.003 eV/Å, and found its force constants by perturbation theory, at 500 eV and the k-point (¼, ¼, ¼). They were interpolated to 4×4×4 wavevectors. The long-ranged forces of the Born charges are left out in this cell, where the filled and empty levels at that k-point, which may be a defect's, lie within 0.5 eV, and the levels there are smeared by 0.05 eV. A mode's diffusivity sums its couplings to the others by the heat flux, and we gave that sum's delta function a Gaussian's standard deviation of 2.1 meV, which is four spacings of the lower half of the modes. The modes have Bose–Einstein statistics, and the structure is frozen at every temperature. Anharmonicity, the long free paths of sound waves, any electrons' heat and a film's interfaces are left out.", "known_error": "It failed its check, and can read far too low. For 17 films of silicon nitride, silicon and carbon at room temperature, it gave a median 0.7 of the measured value, and 0.4 to 1.0 for eight in ten. It told them apart no better than one constant does. Hydrogenated silicon came out at a third of the measured value, and a bulk diamond-like carbon at under a tenth. Three carbon films read 0.8 to 1.5 at room temperature, and 0.4 to 0.9 at 100 K.", "cautions": ["Some of these results are doubtful; see the notes after them."], "at_300_k_w_per_m_k": 0.948, "along_x_y_and_z_at_300_k_w_per_m_k": [1.18, 0.897, 0.765], "by_temperature_w_per_m_k": {"100 K": 0.387, "150 K": 0.597, "200 K": 0.753, "250 K": 0.866, "300 K": 0.948, "400 K": 1.05, "500 K": 1.12, "600 K": 1.15}, "notes_on_the_results": {"cautions": ["In this cell, halving or doubling the Gaussian changes the value at 100 K by 12%."]}}, "run_times": ["r²SCAN+rVV10 relaxation, perturbation theory and Allen–Feldman sums in our DFT code (102 atoms): 491 s on 16 vCPUs (AMD EPYC)."]}